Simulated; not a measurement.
{"material": "amorphous SiO₂/largely crystalline HfO₂ with an oxide layer of 50% Li and 50% U", "family": "dipole layers between amorphous silica and largely crystalline hafnia", "design": {"dopant": "Li", "codopant": "U", "share": 50}, "added_cations_1e14_per_cm2": {"Li": 3.63, "U": 3.63}, "method": "Learned potentials made this structure. NEP89 quenched the two films, and PET-MAD relaxed them, and then, with every mass set to 25 u, melted the middle of the stack at 5000 K, held it at 3200 K for 4.5 ps, cooled it to 1400 K in 9 ps and then to 100 K, and relaxed it. r²SCAN at 500 eV (PAW, Γ point, dipole correction) then relaxed it for up to 12 steps, towards 0.12 eV/Å. Atoms tagged 0 stayed where the potentials put them, and those tagged 2 moved as one body. The undoped stacks' and crystalline oxides' values were calculated beforehand in the DFT code, with the same PAW files. A threshold shift is the vacuum step of a blank, which is the same stack with a layer of HfO₂, less this stack's.", "check_against_measurements": "This method missed its check: for six elements, differences between mean shifts were 0.32 V off, where 0.25 was allowed and predicting no change gives 0.44. That supports a large change's direction, and not its size. The other quantities are unchecked. No measured shift was compared for Li. No measured shift was compared for U.", "limits": "There is no silicon channel, gate metal or fixed charge, and the layer was put at the interface by hand. The potentials have no explicit long-range electrostatics. PET-MAD's energies favour large dipoles more than r²SCAN's do, so it probably exaggerates differences between layers. The slab's free faces can set its gap. The melt's height is fixed by an assumed volume for each oxide, which the added thickness mostly repeats.", "note": "This is one small glass. Its step scatters from glass to glass by 0.6 to 1.2 V, depending on the layer, so only the mean of many is a prediction. A state's shares are as the DFT code divides it among the atoms, and another division would give other shares.", "zero_of_the_shifts": "The blank only adds HfO₂ to HfO₂, which should shift nothing, yet its vacuum step lies 0.26 ± 0.05 V from that of the stack with no layer, for an unknown cause. So the zero of these shifts is unsure by about that much, and those from the blank were mostly more negative than the measured ones.", "threshold_shift_of_all_cells_V": {"mean": -0.603, "standard_error": 0.077, "cells": 122, "mean_from_the_stack_with_no_layer": -0.338}, "r2SCAN": {"vacuum_step_hafnia_less_silica_eV": -2.744, "slab_gap_eV": 1.272, "highest_filled_state_shares": {"O": 0.95, "Si": 0.04, "Hf": 0.0, "U": 0.0, "Li": 0.0}, "lowest_empty_state_shares": {"O": 0.11, "Si": 0.0, "Hf": 0.01, "U": 0.89, "Li": 0.0}, "threshold_shift_V": 1.126, "largest_force_left_eV_per_angstrom": 0.086, "dopants": {"Li": {"effective_coordination_number": 3.55, "oxygen_bond_angstrom": 1.938, "share_of_its_oxygens_on_Si": 0.47, "share_of_its_oxygens_on_Hf": 0.6}, "U": {"effective_coordination_number": 3.84, "oxygen_bond_angstrom": 1.942, "share_of_its_oxygens_on_Si": 0.12, "share_of_its_oxygens_on_Hf": 0.5}}, "Si_O_Si_bridges": 44, "oxygens_on_one_Si": 9, "O_O_bonds": 0}, "structure_from_the_learned_potentials": {"cell_angstrom": [10.5, 10.5, 29.0], "elements": "O O O O Si O Si O O O O O Si O O Si Si Si O Si Si O O O Si O Si O O Si O O O Si O O O O O Si Si O O Si O O O O O Si Si O O O O O O Si Si O Si O O O Si Si O O Si O O Si O O Hf Hf O O O O O O O O O Hf Hf O Hf O Hf Hf Hf Hf O O Hf O Hf O O O O O O O O Hf Hf O Hf Hf Hf O O O Hf O O O O O O Hf O Hf O O O O O O Hf Hf O O O Hf O O O O Hf Hf O O O U O O U O O O O Li O Li O Li U U O O Li O", "tags": "1011000011011110101110010000111011011111000100010111010000001110010100101121121211222112121112222122121112122222112222212112111112122121111222121111111111111111111111", "positions_angstrom": [[2.078, 6.326, 10.117], [8.443, 6.073, 7.816], [7.658, 3.99, 9.59], [1.821, 4.345, 15.879], [9.724, 2.888, 8.297], [2.887, 0.908, 8.002], [4.263, 3.494, 6.97], [10.034, 6.24, 5.806], [0.509, 9.172, 10.263], [0.765, 9.826, 12.768], [4.219, 4.968, 6.303], [7.428, 6.351, 10.16], [3.425, 1.846, 9.242], [3.991, 8.129, 10.476], [1.106, 4.492, 11.641], [7.697, 0.242, 5.827], [1.771, 3.025, 11.719], [8.454, 5.959, 6.183], [6.483, 1.875, 11.023], [0.853, 6.04, 11.119], [6.169, 5.961, 11.067], [3.634, 6.554, 8.164], [2.22, 6.694, 6.0], [9.168, 0.307, 11.519], [1.938, 1.7, 6.915], [7.77, 4.581, 5.592], [6.352, 8.117, 6.086], [4.83, 7.526, 5.942], [5.278, 0.379, 17.382], [5.813, 0.428, 10.666], [8.633, 2.981, 11.77], [3.028, 2.708, 6.214], [8.899, 8.78, 8.922], [8.7, 5.422, 9.354], [8.655, 2.882, 7.11], [9.474, 1.839, 9.529], [6.446, 4.51, 11.827], [3.586, 8.402, 13.133], [2.468, 2.432, 10.403], [9.577, 1.8, 11.132], [7.491, 9.409, 8.47], [9.236, 10.458, 5.383], [0.541, 7.594, 7.901], [10.133, 9.497, 11.649], [6.641, 9.567, 5.354], [3.904, 3.24, 8.562], [10.012, 4.357, 8.932], [6.744, 9.994, 9.762], [6.643, 8.289, 7.669], [3.596, 6.702, 9.759], [7.212, 3.328, 10.995], [3.57, 5.843, 17.015], [7.672, 0.173, 7.461], [9.058, 8.392, 12.1], [0.144, 10.117, 7.668], [0.609, 8.67, 5.5], [5.844, 3.1, 6.798], [0.024, 8.908, 8.749], [0.727, 7.261, 6.3], [7.322, 1.73, 5.275], [2.008, 5.898, 16.382], [0.497, 2.015, 11.888], [4.734, 5.703, 10.346], [1.306, 0.767, 5.743], [0.179, 10.134, 6.038], [4.676, 8.454, 11.935], [0.671, 2.4, 7.716], [10.064, 3.834, 14.034], [3.73, 6.478, 6.567], [7.495, 7.1, 5.541], [4.48, 0.856, 9.897], [7.357, 3.101, 6.181], [5.075, 8.645, 19.931], [10.326, 9.896, 17.782], [7.576, 6.835, 23.297], [10.098, 10.199, 15.844], [0.239, 1.489, 15.18], [8.724, 1.585, 23.725], [5.736, 6.617, 18.372], [9.05, 3.336, 21.912], [2.361, 0.447, 18.284], [2.103, 6.884, 15.149], [3.473, 5.081, 23.722], [1.076, 3.332, 21.719], [1.037, 8.584, 23.678], [0.925, 10.188, 19.429], [6.783, 1.709, 16.547], [8.725, 8.583, 23.725], [3.9, 4.547, 18.601], [6.324, 3.337, 21.712], [6.94, 7.429, 19.719], [5.996, 0.082, 19.268], [0.966, 6.858, 19.543], [7.576, 3.335, 23.298], [3.479, 8.588, 23.721], [6.283, 8.586, 23.666], [4.915, 8.587, 22.192], [1.773, 9.769, 15.411], [10.167, 8.585, 22.203], [3.478, 1.585, 23.721], [5.496, 3.55, 17.786], [3.795, 3.335, 21.904], [5.565, 2.333, 15.039], [7.268, 1.574, 18.652], [10.29, 8.493, 20.067], [3.8, 6.836, 21.912], [8.26, 0.569, 16.003], [4.915, 1.587, 22.192], [7.579, 10.334, 23.298], [1.034, 1.586, 23.68], [10.167, 1.586, 22.204], [2.329, 3.334, 23.302], [6.476, 3.212, 19.606], [6.933, 6.485, 15.674], [9.048, 6.838, 21.907], [6.279, 5.086, 23.669], [2.329, 6.835, 23.303], [6.326, 6.834, 21.71], [1.078, 6.838, 21.718], [5.153, 4.754, 20.124], [3.799, 10.338, 21.905], [2.228, 8.544, 19.352], [3.117, 1.77, 15.673], [2.334, 10.334, 23.304], [8.61, 5.998, 13.369], [0.668, 3.278, 19.522], [3.923, 8.559, 16.871], [2.483, 3.288, 18.909], [5.117, 1.67, 20.116], [1.031, 5.089, 23.67], [10.334, 3.022, 17.7], [8.721, 5.088, 23.722], [4.912, 5.084, 22.194], [1.663, 8.285, 13.799], [6.283, 1.588, 23.665], [7.496, 9.264, 19.356], [2.886, 6.085, 19.514], [3.229, 10.432, 16.664], [10.494, 5.102, 20.062], [9.052, 10.335, 21.912], [1.077, 10.334, 21.723], [6.326, 10.334, 21.712], [3.878, 7.643, 18.586], [10.163, 5.088, 22.198], [8.37, 6.984, 18.414], [9.851, 8.51, 14.82], [1.067, 6.411, 17.591], [10.122, 3.406, 15.793], [7.844, 3.424, 16.288], [9.838, 6.088, 10.52], [8.015, 7.654, 13.777], [1.0, 7.007, 12.411], [9.456, 5.336, 16.34], [2.652, 2.8, 13.056], [5.367, 9.939, 11.891], [1.182, 1.085, 13.529], [7.88, 4.486, 18.928], [9.07, 8.76, 18.532], [0.018, 1.479, 20.069], [4.467, 7.041, 15.548], [3.797, 3.356, 14.871], [7.576, 5.433, 17.164], [7.058, 9.09, 14.237], [4.406, 4.975, 14.335], [9.503, 4.591, 12.438], [5.879, 7.25, 12.143]]}, "structure_after_r2SCAN": {"cell_angstrom": [10.5, 10.5, 29.0], "elements": "O O O O Si O Si O O O O O Si O O Si Si Si O Si Si O O O Si O Si O O Si O O O Si O O O O O Si Si O O Si O O O O O Si Si O O O O O O Si Si O Si O O O Si Si O O Si O O Si O O Hf Hf O O O O O O O O O Hf Hf O Hf O Hf Hf Hf Hf O O Hf O Hf O O O O O O O O Hf Hf O Hf Hf Hf O O O Hf O O O O O O Hf O Hf O O O O O O Hf Hf O O O Hf O O O O Hf Hf O O O U O O U O O O O Li O Li O Li U U O O Li O", "tags": "1011000011011110101110010000111011011111000100010111010000001110010100101121121211222112121112222122121112122222112222212112111112122121111222121111111111111111111111", "positions_angstrom": [[2.108, 6.082, 10.079], [8.443, 6.073, 7.816], [7.678, 3.927, 9.601], [2.114, 3.906, 15.758], [9.724, 2.888, 8.297], [2.887, 0.908, 8.002], [4.263, 3.494, 6.97], [10.034, 6.24, 5.806], [0.566, 9.119, 10.253], [0.837, 9.622, 12.782], [4.219, 4.968, 6.303], [7.43, 6.298, 10.151], [3.421, 1.84, 9.222], [3.925, 7.986, 10.558], [0.966, 4.34, 11.61], [7.697, 0.242, 5.827], [1.712, 2.909, 11.647], [8.454, 5.959, 6.183], [6.454, 1.805, 11.064], [0.83, 5.889, 11.026], [6.182, 5.862, 11.038], [3.634, 6.554, 8.164], [2.22, 6.694, 6.0], [9.196, 0.159, 11.495], [1.938, 1.7, 6.915], [7.77, 4.581, 5.592], [6.352, 8.117, 6.086], [4.83, 7.526, 5.942], [5.564, -0.061, 17.226], [5.763, 0.364, 10.686], [8.634, 2.828, 11.77], [3.028, 2.708, 6.214], [8.9, 8.806, 8.964], [8.702, 5.41, 9.336], [8.655, 2.882, 7.11], [9.473, 1.794, 9.506], [6.482, 4.435, 11.827], [3.693, 8.172, 13.256], [2.385, 2.424, 10.299], [9.567, 1.659, 11.095], [7.491, 9.409, 8.47], [9.236, 10.458, 5.383], [0.541, 7.594, 7.901], [10.195, 9.375, 11.639], [6.641, 9.567, 5.354], [3.904, 3.24, 8.562], [10.012, 4.357, 8.932], [6.69, 9.962, 9.754], [6.643, 8.289, 7.669], [3.594, 6.582, 9.756], [7.232, 3.242, 10.99], [3.864, 5.411, 16.861], [7.672, 0.173, 7.461], [9.138, 8.257, 12.107], [0.144, 10.117, 7.668], [0.609, 8.67, 5.5], [5.844, 3.1, 6.798], [0.024, 8.908, 8.749], [0.727, 7.261, 6.3], [7.322, 1.73, 5.275], [2.311, 5.467, 16.23], [0.501, 1.838, 11.844], [4.757, 5.596, 10.316], [1.306, 0.767, 5.743], [0.179, 10.134, 6.038], [4.686, 8.319, 11.97], [0.671, 2.4, 7.716], [10.249, 3.41, 14.007], [3.73, 6.478, 6.567], [7.495, 7.1, 5.541], [4.418, 0.848, 9.972], [7.357, 3.101, 6.181], [5.378, 8.108, 19.754], [10.561, 9.448, 17.712], [7.924, 6.269, 23.176], [10.338, 9.809, 15.791], [0.537, 1.094, 15.115], [9.072, 1.02, 23.604], [6.023, 6.077, 18.226], [9.398, 2.771, 21.791], [2.649, -0.007, 18.143], [2.323, 6.488, 15.008], [3.822, 4.516, 23.601], [1.425, 2.767, 21.598], [1.386, 8.019, 23.556], [1.244, 9.659, 19.299], [7.029, 1.307, 16.436], [9.074, 8.018, 23.604], [4.247, 4.093, 18.433], [6.673, 2.772, 21.591], [7.2, 6.905, 19.591], [6.317, -0.439, 19.09], [1.33, 6.322, 19.428], [7.925, 2.769, 23.177], [3.828, 8.023, 23.6], [6.632, 8.021, 23.545], [5.264, 8.022, 22.071], [1.931, 9.362, 15.42], [10.516, 8.02, 22.082], [3.827, 1.02, 23.6], [5.821, 3.016, 17.67], [4.144, 2.769, 21.783], [5.845, 2.064, 14.945], [7.579, 1.064, 18.516], [10.633, 7.941, 19.944], [4.148, 6.27, 21.791], [8.535, 0.226, 15.88], [5.264, 1.021, 22.07], [7.928, 9.768, 23.177], [1.383, 1.021, 23.559], [10.515, 1.02, 22.083], [2.677, 2.768, 23.181], [6.784, 2.681, 19.493], [7.34, 6.093, 15.594], [9.397, 6.273, 21.786], [6.627, 4.52, 23.548], [2.677, 6.269, 23.182], [6.674, 6.268, 21.589], [1.426, 6.272, 21.597], [5.455, 4.206, 20.005], [4.147, 9.772, 21.784], [2.56, 8.041, 19.178], [3.416, 1.258, 15.303], [2.682, 9.769, 23.182], [8.846, 5.763, 13.224], [1.054, 2.735, 19.415], [4.177, 8.164, 16.648], [2.849, 2.821, 18.751], [5.454, 1.105, 20.002], [1.38, 4.524, 23.549], [10.654, 2.493, 17.634], [9.07, 4.522, 23.6], [5.261, 4.519, 22.073], [1.634, 7.977, 13.786], [6.631, 1.022, 23.544], [7.796, 8.724, 19.215], [3.252, 5.614, 19.37], [3.494, 10.034, 16.498], [10.867, 4.548, 19.937], [9.4, 9.769, 21.791], [1.426, 9.768, 21.602], [6.675, 9.769, 21.591], [4.175, 7.167, 18.325], [10.511, 4.523, 22.076], [8.66, 6.476, 18.301], [10.101, 8.115, 14.747], [1.393, 5.965, 17.465], [10.414, 2.955, 15.749], [8.156, 3.006, 16.217], [9.85, 6.116, 10.436], [8.145, 7.348, 13.704], [1.068, 6.819, 12.328], [9.777, 4.884, 16.309], [2.677, 2.637, 12.925], [5.312, 9.838, 11.9], [1.304, 0.861, 13.37], [8.124, 4.029, 18.85], [9.39, 8.224, 18.449], [0.388, 0.942, 19.97], [4.215, 7.065, 14.878], [4.021, 2.923, 14.615], [7.875, 4.974, 17.057], [7.216, 8.75, 14.299], [4.548, 4.562, 14.119], [9.653, 4.263, 12.502], [5.905, 7.135, 12.136]]}, "run_times": ["melt and quench of 2 cells with the learned potential PET-MAD, 64 runs (166 atoms): 2,204 to 5,526 s each on 4 vCPUs (AMD EPYC, Intel Xeon).", "r²SCAN relaxation, 127 runs (166 atoms): 460 to 5,782 s each on 16 vCPUs (AMD EPYC, Intel Xeon).", "HSE06 single point, 4 runs (166 atoms): 668 to 1,312 s each on 16 vCPUs (AMD EPYC, Intel Xeon)."]}